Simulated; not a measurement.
{"formula": "NiPdSe", "space_group": "Pnma", "property": "orbital make-up of the electronic states", "method": {"name": "r²SCAN, with Löwdin's projections of the states", "program": "our DFT code", "known_error": "In our tests on 61 crystals, our DFT code and VASP agreed within 0.05 eV on a centre and 1 point on a share nine times in ten, but another choice of orbitals often changes a share by 10 to 60% of itself, and typically moves a centre by 0.1 eV, or by 0.3 for an early metal's d and 0.7 for a metal's p."}, "notes": ["Our DFT code projects the states on free atoms' orbitals, made orthogonal by Löwdin's method, and our own script averages over energy, so counts and shares are approximate.", "A shell's centre is the mean energy of the middle 80% of its filled states, over all its element's atoms, and its marks are the means around their 10% and 90% points. Its count includes its share of the bonds, so a formally empty shell has one too.", "Energies are from the Fermi level, and states are counted down to −12 eV, or −17 for Se 4p. A shell may have gaps between its marks, so its centre is a mean and needn't be a level. Weight in a distant band can pull a mark far out, and the centre too.", "Densities of states are of both spins, and are converged to about 5%, except beside narrow peaks and in dips. Those at the Fermi level are averaged over about 0.1 eV, so beside a steep edge they take in its tail.", "The rest of the states lies in shells that aren't named, such as most elements' outer s, or in no orbital, as between the atoms. Most metals' empty p shells aren't projected on, so their neighbours' counts and shares take in part of that weight.", "These states are calculated without spin–orbit coupling, which would split Se 4p."], "values": {"filled_shells": {"Ni 3d": {"electrons_per_atom": 8.9, "centre_eV": -1.98, "lower_mark_eV": -4.1, "upper_mark_eV": -0.7}, "Pd 4d": {"electrons_per_atom": 9.3, "centre_eV": -2.82, "lower_mark_eV": -5.1, "upper_mark_eV": -1.2}, "Se 4p": {"electrons_per_atom": 4.4, "centre_eV": -5.52, "lower_mark_eV": -7.3, "upper_mark_eV": -1.6}}, "states_at_the_fermi_level_per_eV_per_atom": 0.56, "mean_states_per_eV_per_atom_in_ranges_from_the_fermi_level": {"−1.5 to 0 eV": 1.08, "−0.3 to 0 eV": 0.53, "0 to 0.3 eV": 0.65, "0 to 1.5 eV": 0.45}, "shares_at_the_fermi_level_percent": {"Ni 3d": 45, "Se 4p": 22, "Pd 4d": 22, "the rest": 11}, "states_at_the_fermi_level_per_eV_per_atom_of_its_element": {"Ni 3d": 0.76, "Pd 4d": 0.36, "Se 4p": 0.38}}, "structure": {"cell": {"a": 8.309, "b": 3.567, "c": 5.958}, "sites": [["Ni", "4c", 0.1153, 0.25, 0.01], ["Pd", "4c", 0.418, 0.25, 0.8497], ["Se", "4c", 0.3421, 0.25, 0.2653]], "relaxed_in": "r²SCAN", "starting_structure": "a calculated one from the Alexandria database"}, "ground_state": {"method": "r²SCAN", "program": "our DFT code", "energy_above_hull_meV_per_atom": 71, "magnetic_order": "none"}, "notes_on_the_results": {"notes": ["Within 1.5 eV of the Fermi level the density of states, per eV and atom and averaged over about 0.1 eV, is highest (1.93) at the lower end of that range. Within 1.5 eV of the Fermi level it is lowest (0.032) at +1.35 eV."]}, "run_times": {"this_property": ["Our DFT code, r²SCAN single point with density of states (12 atoms, 300 k-points, 1,584-point k-mesh for the density of states): 39 s on 16 vCPUs (AMD EPYC)."]}}